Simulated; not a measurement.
{"formula": "Ho2Ti2O7", "space_group": "Fd-3m", "property": "refractive index and optical absorption", "method": {"name": "r²SCAN by independent particles, moved to HSE06's gap, without excitons, local fields, phonons or spin–orbit coupling", "program": "our DFT code"}, "notes": ["The 4f electrons of Ho are held in the core, so every transition from or to them is missing, and the real crystal can absorb light below these onsets.", "The onsets share the error of HSE06's gap. In our tests on 35 oxides of early transition metals to which it gave over 4 eV, HSE06's gap was always wider than the measured one, mostly an edge of absorption, by 1.0 eV on average.", "The remaining notes are on the crystal's structure and ground state.", "A real form can lie above another if it is made at high pressure or temperature. DFT can also misrank two forms, as r²SCAN puts rutile above anatase, and hcp Co above bcc.", "Ho is calculated as trivalent, with its 4f electrons held in the core, so their moment and levels are left out. Its PAW file is pslibrary's, regenerated with an added f projector that was set by agreement with VASP.", "The gap in r²SCAN is usually too narrow, but the 4f levels that are left out, above all Pr's and Tb's, can really lie inside a wide gap, and make the real one narrower still."], "values": {"refractive_index_at_long_wavelengths": 2.19, "electronic_permittivity": 4.77, "refractive_index_at_589_nm": 2.25, "abbe_number": 25, "onset_of_direct_absorption_at_1_per_μm_eV": 4.5, "onset_above_band_gap_eV": 0.02, "onset_of_direct_absorption_at_10_per_μm_eV": 4.74, "direct_absorption_at_589_nm_per_μm": 0, "efficiency_of_an_ideal_solar_cell_0.5_μm_thick_by_direct_absorption_percent": 0.0}, "structure": {"origin_choice": 2, "cell": {"a": 10.054}, "sites": [["Ho", "16c", 0, 0, 0], ["Ti", "16d", 0.5, 0.5, 0.5], ["O", "8a", 0.125, 0.125, 0.125], ["O", "48f", 0.4192, 0.125, 0.125]], "relaxed_in": "r²SCAN", "starting_structure": "a calculated one from the Materials Project"}, "ground_state": {"method": "r²SCAN", "program": "our DFT code", "energy_above_hull_meV_per_atom": 14, "magnetic_order_without_4f_moments": "none"}, "notes_on_the_results": {"notes": ["Every transition is moved up by 1.22 eV, which makes the least direct gap 4.49 eV, as in HSE06. That is also its band gap, to within 0.02 eV.", "The transition across r²SCAN's least direct gap, at Γ, is allowed: its Kane energy 2|p|²/m is 1.82 eV, as a mean over polarisations. Several states lie at each end, and the Kane energy is summed over those at one end.", "Up to 11 eV, the mean ε₂, smoothed, has peaks of 6.4 at 5.8 eV, 6.5 at 8.3 eV and 5.5 at 10.1 eV.", "The remaining notes are on the crystal's structure and ground state.", "The crystal lies 14 meV per atom above another structure of this formula, one from the Materials Project in space group P2_1."], "on_the_method": {"known_error": "We have no test with 4f electrons held in the core, and in our tests on 54 other crystals with direct gaps over 1.2 eV, it missed the refractive index measured below the gap by 3% on average."}}, "run_times": {"this_property": ["Our DFT code, HSE06 single point with band energies (22 atoms, 3×3×3 k-mesh, bands at 5 k-points): 96 s on 16 vCPUs (AMD EPYC).", "Our DFT code, r²SCAN single point with independent-particle optics, 2 runs (22 atoms, 4×4×4 k-mesh): 16 s (1 k-point for the optics, 73 empty bands) and 2.9 min (99 empty bands) on 4 vCPUs (AMD EPYC).", "Together these used 38 vCPU-minutes."]}}